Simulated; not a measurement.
{"formula": "Sb2Br9", "space_group": "P-3m1", "property": "one free layer's structure and bands, and the energy to peel it off the crystal", "method": {"name": "r²SCAN+rVV10", "program": "dft", "known_error": "In our tests its exfoliation energies lay within the wide scatter of measurements for three crystals and 35% under the one measurement for a fourth, and of gapless layers only graphene has been compared, whose work function it put 0.3 eV too low."}, "notes": ["The layer's values leave out spin–orbit coupling.", "The shortest contact between the crystal's layers is Br–Br.", "The layer was relaxed with about 14 Å of vacuum between its images, keeping its symmetry, and wasn't tested for distortions or unstable vibrations. Its cell is converged to about 0.3% by its stress, with any steps made between relaxations in fixed cells.", "The space group and the ground state are the bulk crystal's, as are the sizes of the errors in the later notes, though their warnings about the method hold for the layer too."], "caution": "The crystal's structure or ground state is in some doubt; see the notes after the results.", "structure": {"free_layer": {"layer_group_in_its_standard_setting": "p-3m1", "cell": {"a": 7.437, "b": 7.437, "gamma": 120.0}, "columns": ["element", "x", "y", "height_Å"], "atoms": [["Sb", 0.3333, 0.6667, -1.781], ["Sb", 0.6667, 0.3333, 1.781], ["Br", 0.1655, 0.331, -3.026], ["Br", 0.1655, 0.8345, -3.026], ["Br", 0.669, 0.8345, -3.026], ["Br", 0.0, 0.5, 0.0], ["Br", 0.5, 0.0, 0.0], ["Br", 0.5, 0.5, 0.0], ["Br", 0.331, 0.1655, 3.026], ["Br", 0.8345, 0.1655, 3.026], ["Br", 0.8345, 0.669, 3.026]], "relaxed_in": "r²SCAN+rVV10"}, "bulk_crystal": {"cell": {"a": 7.437, "c": 9.212}, "sites": [["Sb", "2d", "1/3", "2/3", 0.1928], ["Br", "3e", 0.5, 0, 0], ["Br", "6i", 0.1658, 0.8342, 0.3292]], "relaxed_in": "r²SCAN+rVV10", "starting_structure": "a calculated one from the Materials Project"}}, "values": {"exfoliation_energy_meV_per_Å2": 7.1, "exfoliation_energy_meV_per_atom": 31, "layer_band_gap_eV": 0.0, "layer_states_at_fermi_level_per_eV_per_atom": 0.2, "layer_work_function_eV": 7.12, "layer_magnetic_order": "none", "layer_thickness_between_outermost_nuclei_Å": 6.05, "layer_strain_when_freed_percent": 0.0, "layer_spacing_in_the_crystal_Å": 9.21, "shortest_contact_between_layers_Å": 3.8}, "ground_state": {"method": "r²SCAN+rVV10", "program": "dft", "energy_above_hull_meV_per_atom": 125, "magnetic_order": "none"}, "notes_on_the_results": {"notes": ["The remaining notes are on the crystal's structure and ground state.", "By the formula's charges, its Sb has a partly filled s shell, so in the real crystal those ions may split into two valences and open a gap. In our tests BaBiO₃, SrBiO₃ and BiO₂ were metals with one Bi site, but had gaps in lower forms with two."]}, "run_times": {"this_property": ["r²SCAN+rVV10 single point, 5 runs (11 atoms, 8×8×8 k-mesh): 8 to 33 s each on 16 vCPUs (AMD EPYC), summing to 76 s.", "r²SCAN+rVV10 single point, 2 runs (11 atoms, 64 k-points, cell with vacuum): 24 to 25 s each on 4 vCPUs (AMD EPYC).", "r²SCAN+rVV10 relaxation in a fixed cell (11 atoms, 64 k-points, cell with vacuum, 5 steps): 11 s on 16 vCPUs (AMD EPYC).", "r²SCAN+rVV10 single point with band energies (11 atoms, 64 k-points, bands at 51 k-points, cell with vacuum): 22 s on 16 vCPUs (AMD EPYC).", "Together these used 32 vCPU-minutes."]}}